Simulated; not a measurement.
{"formula": "Ta2S8At", "space_group": "I422", "property": "electric field gradients and quadrupole couplings", "method": {"name": "r²SCAN+rVV10", "program": "dft", "known_error": "In our tests on 74 crystals, 83 quadrupole couplings of various elements lay typically 10% from the measured ones, and within 25% four times in five, though small ones can be far off."}, "notes": ["The gradients are for atoms at rest. Vzz is the tensor's principal value of largest size. A coupling is the size of eQVzz/h, for the isotope's tabulated quadrupole moment Q (Stone, IAEA, INDC(NDS)-0833, 2021). A site's number counts its element's sites in the structure's order.", "Spin–orbit coupling is left out, which can move the gradients at and beside Ta and At. In our tests it moved some heavy elements' by next to nothing, and Bi's in Bi₂Se₃ by over half.", "We haven't compared a gradient at At with measurement, so the known error doesn't cover it.", "The remaining notes are on the crystal's structure and ground state.", "Nearly all the compounds of At from which the hull is built are copies of like elements' compounds, so a missing competing phase is likelier than usual.", "Spin–orbit coupling, left out unless a result names it, is strong in At. In our r²SCAN tests it raised four astatides' formation energies by 0.2 eV per At atom, lowered KAtF₄'s by as much, and narrowed the astatides' gaps by up to 0.9 eV."], "caution": "Some of these results are doubtful; see the notes after them.", "structure": {"cell": {"a": 9.211, "c": 12.352}, "sites": [["Ta", "4c", 0, 0.5, 0], ["Ta", "4d", 0, 0.5, 0.25], ["S", "16k", 0.0393, 0.2899, 0.3698], ["S", "16k", 0.1261, 0.3239, 0.8798], ["At", "4e", 0, 0, 0.1562]], "relaxed_in": "r²SCAN+rVV10", "starting_structure": "a guess, made by putting other elements into another crystal's structure, with its cell estimated from like compounds, by learned potentials and a fit to DFT's volumes"}, "values": {"sites": {"Ta1": {"Vzz_1e21_V_per_m2": 1.37, "asymmetry": 0.03, "isotope": "181Ta", "quadrupole_coupling_size_MHz": 105, "highest_NQR_line_MHz": 22.5}, "Ta2": {"Vzz_1e21_V_per_m2": -4.74, "asymmetry": 0.89, "isotope": "181Ta", "quadrupole_coupling_size_MHz": 364, "highest_NQR_line_MHz": 71.2}, "S1": {"Vzz_1e21_V_per_m2": 17.8, "asymmetry": 0.07, "Vzz_axis": "towards a neighbouring S", "isotope": "33S", "quadrupole_coupling_size_MHz": 29.9, "highest_NQR_line_MHz": 15.0}, "S2": {"Vzz_1e21_V_per_m2": 21.5, "asymmetry": 0.03, "Vzz_axis": "towards a neighbouring S", "isotope": "33S", "quadrupole_coupling_size_MHz": 36.1, "highest_NQR_line_MHz": 18.0}, "At": {"Vzz_1e21_V_per_m2": -45.4, "asymmetry": 0.0}}}, "ground_state": {"method": "r²SCAN+rVV10", "program": "dft", "energy_above_hull_meV_per_atom": 39, "magnetic_order": "none"}, "notes_on_the_results": {"notes": ["By Löwdin's projections, S1's p orbital along the axis of Vzz holds 1.12 electrons, and the two across it 1.56 each on average; S2's p orbital along the axis of Vzz holds 1.07 electrons, and the two across it 1.57 each on average. These counts move charge from anions to cations, so they compare only between sites with like neighbours, and to about 0.03 electron. In our tests such counts followed large changes of a gradient, but not always those of about 10%.", "At Ta1, Ta2 and At, a coarser mesh of k-points may change the gradient by up to a quarter, or by 0.04 × 10²¹ V/m² where it is small.", "Where the asymmetry is near 1, Vzz's sign and axis say little.", "The remaining notes are on the crystal's structure and ground state.", "The ground state's bands, in r²SCAN+rVV10, touch or overlap only slightly, and that functional can close a real gap.", "Spin–orbit coupling takes the ground state's density of states at the Fermi level from 0.12 to 0.25 per eV per atom."]}, "run_times": {"this_property": ["r²SCAN+rVV10 single point with electric field gradients, 2 runs (22 atoms): 34 s (192 k-points) and 68 s (7×7×7 k-mesh) on 16 vCPUs (Intel Xeon).", "r²SCAN+rVV10 single point (22 atoms, 192 k-points): 60 s on 16 vCPUs (Intel Xeon).", "Together these used 43 vCPU-minutes."]}}